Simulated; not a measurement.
{"formula": "Fr2NaIrF6", "space_group": "Fm-3m", "property": "band gap", "method": {"name": "HSE06, without phonons or spin–orbit coupling, but for the values that name the coupling", "program": "dft", "known_error": "We have no test on such crystals, and in our tests on nine compounds of Pd, Pt or Ir without moments, none an oxide, fluoride or chloride, HSE06 missed the measured gap by 0.3 eV on average, either way."}, "notes": ["If this gap lies between the filled and the empty d levels of Ir, excitations within that shell can absorb light far below it.", "The change that spin–orbit coupling makes to the gap is from HSE06 made self-consistent with it.", "The remaining notes are on the crystal's structure and ground state.", "Nearly all the compounds of Fr from which the hull is built are copies of like elements' compounds, so a missing competing phase is likelier than usual."], "structure": {"cell": {"a": 8.887}, "sites": [["Fr", "8c", 0.25, 0.25, 0.25], ["Na", "4a", 0, 0, 0], ["Ir", "4b", 0.5, 0.5, 0.5], ["F", "24e", 0.271, 0, 0]], "relaxed_in": "r²SCAN", "starting_structure": "a guess, made by putting other elements into another crystal's structure, with its cell estimated from like compounds, by learned potentials and a fit to DFT's volumes"}, "values": {"band_gap_eV": 4.42, "gap_type": "direct", "valence_top_at": "X", "conduction_bottom_at": "X", "least_direct_gap_eV": 4.42, "band_gap_with_spin_orbit_eV": 4.11, "least_direct_gap_with_spin_orbit_eV": 4.11}, "ground_state": {"method": "r²SCAN", "program": "dft", "energy_above_hull_meV_per_atom": 2, "band_gap_eV": 2.81, "band_gap_with_spin_orbit_eV": 2.5, "magnetic_order": "none"}, "run_times": {"this_property": ["HSE06 single point with band energies, 2 runs (10 atoms, bands at 1 k-point): 6 s (3×3×3 k-mesh) and 9 s (4×4×4 k-mesh) on 16 vCPUs (AMD EPYC).", "HSE06+SOC single point with band energies (10 atoms, 3×3×3 k-mesh, bands at 1 k-point): 2.9 min on 32 vCPUs (Intel Xeon).", "Together these used 98 vCPU-minutes."]}}